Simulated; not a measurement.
{"formula": "Rb3ScNb2O8", "space_group": "P-3m1", "property": "Bader charges", "method": {"name": "r²SCAN, with Bader's analysis of the density", "program": "our DFT code", "known_error": "In our tests on over 100 crystals, our DFT code's and VASP's mean charges of an element differed by 0.01 e in the median, and by about 0.3 e at most, in perchlorates, where our DFT code's match a calculation with all the electrons."}, "notes": ["Sites are numbered by element in the order of the structure's list, and are given only where an element's atoms differ by 0.05 e or more.", "A Bader charge is not an oxidation state: in a salt it's usually smaller, and in an alloy it also counts how the atoms share the space.", "Our own script averages the atoms' charges, and gives any maximum of the density on a bond between two like atoms of a non-metal or metalloid to those atoms.", "The remaining notes are on the crystal's structure and ground state.", "In a wide-gap oxide of Ti, V, Nb, Ta, Mo or W, the gap in r²SCAN is typically 0 to 15% below the measured edge of absorption, by our tests."], "values": {"mean_charges_e": {"Rb": 0.86, "Sc": 2.17, "Nb": 2.63, "O": -1.25}, "charges_of_unlike_sites_e": {"O1": -1.17, "O2": -1.28}, "mean_basin_volumes_Å3": {"Rb": 24.9, "Sc": 8.6, "Nb": 11.4, "O": 17.6}}, "structure": {"cell": {"a": 6.034, "c": 7.834}, "sites": [["Rb", "1a", 0, 0, 0], ["Rb", "2d", "1/3", "2/3", 0.3111], ["Sc", "1b", 0, 0, 0.5], ["Nb", "2d", "1/3", "2/3", 0.742], ["O", "2d", "1/3", "2/3", 0.9703], ["O", "6i", 0.1652, 0.8348, 0.6591]], "relaxed_in": "r²SCAN", "starting_structure": "a calculated one, made by putting other elements into a structure from the Materials Project or the Crystallography Open Database and relaxing it with the learned potential PET-OMat"}, "ground_state": {"method": "r²SCAN", "program": "our DFT code", "energy_above_hull_meV_per_atom": 18, "magnetic_order": "none"}, "run_times": {"this_property": ["Our DFT code, r²SCAN single point with Bader charges (14 atoms, 144 k-points): 20 s on 4 vCPUs (Intel Xeon)."]}}